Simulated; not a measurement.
{"formula": "Cr7C3", "space_group": "Pnma", "property": "an error bar on a formation energy", "method": {"name": "BEEF-vdW's ensemble, starting from the crystal as relaxed in r²SCAN", "program": "VASP 6.6.1", "settings": {"compare": "elements"}, "run_in": "BEEF-vdW", "as_run": ["Energies in BEEF-vdW, by VASP. Each spread is one standard deviation over its ensemble of functionals, with the structures and densities held.", "The crystal was relaxed again in BEEF-vdW, from its ground state's magnetic order, and its volume grew by 0.7% and it lost its moments."], "by_quantity": ["formation energy: BEEF-vdW, with its ensemble's spread"], "in_general": "The crystal, its elements and competing phases are relaxed in BEEF-vdW, which has an ensemble of variants (Wellendorff et al., 2012). All variants are GGAs with the same dispersion, so their spread misses shared errors. Of our 124 nonmagnetic compounds, 65% had a measured enthalpy within one spread. BEEF-vdW's formation enthalpies averaged 0.18 eV per atom too shallow for insulators, 0.12 for carbides, nitrides and borides, and about right for intermetallics. VASP gives the energies, their parts, forces and stresses, and ASE makes the ensemble's members from the parts. Our own scripts step the structures to their minima, take differences between phases, and work out the members' spread and shares."}, "notes": ["Energies in BEEF-vdW, by VASP. Each spread is one standard deviation over its ensemble of functionals, with the structures and densities held.", "It wasn't set against any competing phase.", "All the ensemble's functionals are GGAs, so its spread leaves out what a U or exact exchange would do to d or f electrons with moments. Our 124 test compounds had no moments."], "structure": {"cell": {"a": 4.5, "b": 6.944, "c": 11.962}, "sites": [["Cr", "4c", 0.0566, 0.25, 0.1236], ["Cr", "4c", 0.2561, 0.25, 0.7027], ["Cr", "4c", 0.2705, 0.25, 0.914], ["Cr", "8d", 0.0483, 0.0642, 0.3103], ["Cr", "8d", 0.2526, 0.0666, 0.5171], ["C", "4c", 0.458, 0.25, 0.063], ["C", "8d", 0.035, 0.032, 0.8486]], "relaxed_in": "r²SCAN", "starting_structure": "a measured one from the Crystallography Open Database"}, "values": {"formation_energy_in_BEEF-vdW_in_eV_per_atom": -0.066, "spread_of_the_formation_energy_over_BEEF-vdW's_ensemble_in_eV_per_atom": 0.122}, "notes_on_the_results": {"notes": ["The crystal was relaxed again in BEEF-vdW, from its ground state's magnetic order, and its volume grew by 0.7% and it lost its moments.", "Formation energy: −0.066 eV per atom, with a spread of 0.122, from antiferromagnetic bcc Cr (space group Im-3m) and graphite (space group P6_3/mmc)."], "on_the_method": {"uncertainty_of_the_calculation": {"formation energy": "0.12 eV per atom"}}}, "run_times": {"this_calculation": ["VASP, BEEF-vdW single point, 4 runs (40 atoms): from 17 min (12 k-points, spin-polarised, light settings) to 48 min (120 k-points, spin-polarised) on 32 vCPUs, summing to 2.3 h.", "The learned potential PET-OMat, finite-difference Hessian to precondition DFT's relaxation (40 atoms): 12 s on 4 vCPUs (AMD EPYC).", "VASP, BEEF-vdW relaxation (40 atoms, 60 k-points, 16 steps): 2.9 h on 32 vCPUs (AMD EPYC).", "VASP, BEEF-vdW single point with its error ensemble (40 atoms, 120 k-points): 16 min on 32 vCPUs (Intel Xeon).", "VASP, BEEF-vdW single point with its error ensemble, 2 runs: 32 s (4 atoms, 3,872 k-points) and 37 s (2 atoms, 4,394 k-points, spin-polarised) on 16 vCPUs (AMD EPYC).", "Together these used 175 vCPU-hours."]}}